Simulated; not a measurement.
{"formula": "Np2Mo3Si4", "space_group": "P2_1/c", "property": "Bader charges", "method": {"name": "r²SCAN, with Bader's analysis of the density", "program": "our DFT code", "known_error": "In our tests on over 100 crystals, our DFT code's and VASP's mean charges of an element differed by 0.01 e in the median, and by about 0.3 e at most, in perchlorates, where our DFT code's match a calculation with all the electrons."}, "notes": ["Sites are numbered by element in the order of the structure's list, and are given only where an element's atoms differ by 0.05 e or more.", "A Bader charge is not an oxidation state: in a salt it's usually smaller, and in an alloy it also counts how the atoms share the space.", "Our own script averages the atoms' charges, and gives any maximum of the density on a bond between two like atoms of a non-metal or metalloid to those atoms.", "Electrons between the atoms, as in an electride, count as an atom's unless the density has a maximum there.", "The values leave out spin–orbit coupling.", "The remaining notes are on the crystal's structure and ground state.", "A partly filled 5f shell has several states in r²SCAN, and a calculation can end in one that is up to 0.1 eV per atom above the lowest, with another gap and another ranking of the magnetic orders. In our tests, r²SCAN's volumes for metals with moments on uranium, plutonium or americium ran from 6% too small to 15% too large.", "The ground state's moments on neptunium are the spins alone, without the orbital moments that spin–orbit coupling brings. The real moments on neptunium, and their order, may be quite different, and in many such metals they vanish.", "DFT can miss strong correlation in the 5f bands of neptunium, so the real states at the Fermi level may be quite different.", "r²SCAN can give a metal moments that are too large, or that the real one lacks, and can choose the wrong order."], "values": {"mean_charges_e": {"Np": 1.17, "Mo": 0.26, "Si": -0.78}, "charges_of_unlike_sites_e": {"Mo1": 0.35, "Mo2": 0.22, "Si1": -0.73, "Si2": -0.83}, "mean_basin_volumes_Å3": {"Np": 19.4, "Mo": 16.3, "Si": 16.3}}, "structure": {"cell": {"a": 6.901, "b": 6.919, "c": 6.794, "beta": 109.46}, "sites": [["Np", "4e", 0.3139, 0.1637, 0.4404], ["Mo", "2a", 0, 0, 0], ["Mo", "4e", 0.2506, 0.6671, 0.2472], ["Si", "4e", 0.0015, 0.6324, 0.8686], ["Si", "4e", 0.4082, 0.5447, 0.6241]], "relaxed_in": "r²SCAN", "starting_structure": "a calculated one from the Materials Project"}, "ground_state": {"method": "r²SCAN", "program": "our DFT code", "energy_above_hull_meV_per_atom": 0, "magnetic_order": "ferrimagnetic"}, "run_times": {"this_property": ["Our DFT code, r²SCAN single point with Bader charges (18 atoms, 336 k-points, spin-polarised): 4.3 min on 16 vCPUs (AMD EPYC)."]}}